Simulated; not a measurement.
{"material": "amorphous Ta₅₆Nb₄₄ oxide", "family": "optical oxide films and glasses", "design": {"base": "Ta", "second": "Nb", "second_percent": 44, "third": null, "third_percent": 0, "fourth": null, "fourth_percent": 0}, "nominal_atomic_percent": {"Nb": 12.57, "O": 71.43, "Ta": 16.0}, "method": "One cell of this glass, which learned potentials quenched from the melt and DFT then relaxed. One cell's values scatter about the glass's. Springs kept the hot anions from pairing. So fast a quench leaves more disorder than a real glass has, and the composition may really crystallise or unmix. VASP then calculated the cells in r²SCAN+rVV10 at one k-point, without spin. A cell counts as relaxed if no force is over 0.15 eV/Å. A learned potential proposes how the ions follow a strain or a field, and directions in which it slides are pinned. That can leave one cell's modulus a fifth too high. The moduli are Voigt's averages, an upper bound. Neighbours are counted within 1.32 times the cation's usual distance to its three nearest anions, and their means are over the cations. The mean bond length averages each kind of bond's median. The formation energy is from the elements' crystals and molecules, whose runs had their own cutoff and k-meshes, with no correction. The electrons' responses are plain r²SCAN's. The spectrum is of independent electrons on a finer mesh, with the empty bands raised by HSE06's shift. Tauc's line is fitted where α is 30,000 to 200,000 per cm, and no gap is given where it ends well below the cells' lowest transitions. The index is at 633 nm, from ε∞ in a finite field, with that spectrum's dispersion.", "check_against_measurements": {"summary": "Against measurements on dense films and bulk glasses of oxides and oxynitrides, this method's mean error, and its root-mean-square error in a change, were: density 1% low and 5% (45 cases); Young's modulus 18% low and 21% (29 cases); index 1% high and 3% (34 cases); dielectric constant κ 3% low and 37% (76 cases); Tauc gap 13% low and 23% (31 cases, and 1 with no value). Over amorphous materials of all sorts, they were 1% high and 2% for 50 bond lengths, and 1% high and 13% for 53 coordination numbers. No formation energy or thermal conductivity was compared.", "properties": {"density": {"bar": "met", "least_change_taken_as_resolved": "12%"}, "Young's modulus": {"bar": "missed, with an error in a change of 21% (23% among films), against a bar of 11% and 64% for predicting no change", "least_change_taken_as_resolved": "26%"}, "refractive index": {"bar": "missed, with an error in a change of 4.1% among films, against a bar of 3.5% and 19% for predicting no change", "least_change_taken_as_resolved": "7%"}, "dielectric constant κ": {"bar": "missed, with an error in a change of 37% (45% among films), against a bar of 15% and 90% for predicting no change", "least_change_taken_as_resolved": "57%"}, "Tauc gap": {"bar": "missed, with an error in a change of 23%, against a bar of 9% and 39% for predicting no change", "least_change_taken_as_resolved": "26%"}, "mean bond length": {"bar": "missed, with an error in a change of 2.7% among films, against a bar of 2% and 22% for predicting no change", "least_change_taken_as_resolved": "4%"}, "mean coordination number": {"bar": "missed, with an error in a change of 13% (15% among films), against a bar of 10% and 69% for predicting no change", "least_change_taken_as_resolved": "17%"}}}, "atoms_in_the_cell": {"Nb": 13, "O": 70, "Ta": 15}, "density_g_per_cm3": 5.528, "youngs_modulus_gpa": 66.275, "mean_coordination": 5.607, "mean_bond_length_angstrom": 1.966, "formation_energy_ev_per_atom": -2.914, "static_dielectric_constant": 18.94, "refractive_index": 2.061, "tauc_gap_ev": 4.452, "bulk_modulus_gpa": 48.667, "shear_modulus_gpa": 26.03, "electronic_dielectric_constant": 4.049, "hse06_gap_between_levels_at_gamma_ev": 4.444, "failures": [], "structure_from_the_learned_potential": {"cubic_cell_side_angstrom": 11.492, "positions_angstrom": {"Nb": [[1.957, 9.07, 10.768], [11.375, 2.584, 0.266], [1.455, 2.415, 5.943], [3.797, 9.181, 3.097], [8.609, 4.076, 0.064], [10.979, 7.308, 4.867], [4.255, 1.438, 10.149], [0.198, 10.693, 4.726], [0.74, 7.438, 1.917], [6.426, 9.3, 1.605], [9.505, 10.369, 6.89], [5.35, 8.586, 9.556], [5.333, 4.023, 0.604]], "O": [[0.554, 1.954, 7.53], [5.524, 4.381, 2.427], [10.305, 9.3, 5.42], [6.505, 4.918, 10.959], [10.338, 7.454, 1.21], [10.501, 11.203, 8.35], [7.863, 8.209, 2.239], [6.094, 1.613, 7.155], [6.419, 4.333, 7.747], [4.634, 10.75, 6.306], [2.636, 10.675, 0.154], [2.518, 7.92, 2.419], [0.163, 8.522, 3.522], [2.497, 7.495, 6.78], [5.891, 6.871, 9.235], [2.496, 3.956, 4.976], [11.451, 11.28, 3.016], [8.409, 6.379, 8.019], [9.178, 7.018, 4.371], [5.115, 3.198, 5.084], [7.578, 11.068, 1.53], [2.708, 3.75, 2.639], [7.006, 2.818, 0.748], [11.464, 3.307, 2.178], [11.227, 1.446, 10.186], [0.702, 10.524, 9.999], [2.453, 10.567, 2.861], [5.135, 8.041, 2.18], [9.307, 2.246, 0.485], [4.764, 0.092, 8.923], [10.941, 5.976, 3.121], [5.207, 10.442, 2.565], [2.181, 5.799, 9.453], [11.015, 6.519, 9.311], [3.203, 2.387, 6.869], [0.163, 3.369, 4.833], [1.429, 5.14, 7.106], [4.027, 5.915, 4.34], [6.239, 9.116, 11.266], [4.267, 2.545, 0.307], [1.501, 8.42, 8.977], [11.237, 7.137, 6.71], [0.772, 9.239, 0.933], [4.698, 2.841, 9.111], [2.163, 10.958, 7.694], [10.547, 0.198, 5.783], [8.396, 6.532, 10.531], [1.489, 9.637, 5.625], [10.423, 4.369, 11.467], [8.513, 0.245, 10.319], [8.358, 5.251, 1.666], [3.725, 8.485, 10.655], [4.122, 4.98, 6.914], [9.755, 9.073, 10.4], [7.772, 10.985, 6.655], [8.38, 3.94, 9.694], [9.226, 8.834, 7.887], [1.352, 5.601, 1.647], [2.4, 1.311, 9.776], [1.416, 7.239, 11.436], [6.521, 9.732, 8.607], [3.884, 8.857, 4.909], [10.746, 11.245, 0.636], [4.099, 8.872, 8.121], [1.26, 1.434, 1.025], [1.221, 6.156, 4.601], [1.336, 3.678, 11.093], [1.505, 0.843, 5.06], [5.9, 0.713, 11.103], [3.895, 5.274, 0.194]], "Ta": [[4.932, 3.198, 7.046], [2.103, 5.373, 11.27], [0.917, 4.359, 3.357], [10.225, 10.888, 10.417], [4.186, 4.182, 3.765], [1.06, 6.749, 8.175], [5.976, 11.258, 7.458], [7.211, 5.373, 9.041], [1.2, 11.116, 1.481], [9.108, 6.778, 2.402], [1.03, 0.547, 8.745], [9.423, 7.466, 9.32], [2.756, 5.811, 5.916], [7.574, 0.946, 0.316], [3.116, 9.531, 6.65]]}}, "structure_relaxed_by_dft": {"cubic_cell_side_angstrom": 11.484, "positions_angstrom": {"Nb": [[1.953, 9.067, 10.776], [11.358, 2.574, 0.274], [1.454, 2.412, 5.944], [3.77, 9.216, 3.108], [8.601, 4.127, 0.035], [10.97, 7.295, 4.862], [4.254, 1.422, 10.142], [0.229, 10.659, 4.709], [0.745, 7.431, 1.923], [6.41, 9.342, 1.616], [9.51, 10.329, 6.876], [5.379, 8.601, 9.552], [5.329, 4.03, 0.585]], "O": [[0.543, 1.97, 7.531], [5.509, 4.369, 2.41], [10.295, 9.276, 5.414], [6.455, 4.938, 10.894], [10.332, 7.436, 1.206], [10.536, 11.144, 8.361], [7.843, 8.237, 2.233], [6.097, 1.59, 7.161], [6.425, 4.321, 7.706], [4.612, 10.761, 6.278], [2.641, 10.646, 0.245], [2.509, 7.928, 2.393], [0.148, 8.528, 3.525], [2.502, 7.485, 6.787], [5.928, 6.891, 9.217], [2.491, 3.965, 4.972], [11.383, 11.307, 3.027], [8.429, 6.382, 8.021], [9.16, 7.013, 4.364], [5.11, 3.175, 5.081], [7.553, 11.105, 1.561], [2.677, 3.744, 2.627], [7.014, 2.86, 0.712], [11.436, 3.325, 2.155], [11.211, 1.423, 10.17], [0.74, 10.532, 10.041], [2.348, 10.54, 2.956], [5.106, 8.086, 2.168], [9.312, 2.266, 0.48], [4.772, 0.065, 8.926], [10.929, 5.974, 3.14], [5.146, 10.482, 2.571], [2.194, 5.789, 9.425], [11.025, 6.496, 9.314], [3.188, 2.388, 6.864], [0.165, 3.373, 4.828], [1.436, 5.14, 7.075], [4.054, 5.885, 4.337], [6.244, 9.14, 11.27], [4.269, 2.55, 0.298], [1.515, 8.422, 8.965], [11.225, 7.123, 6.703], [0.74, 9.227, 0.941], [4.704, 2.816, 9.086], [2.161, 10.935, 7.694], [10.6, 0.163, 5.817], [8.444, 6.442, 10.56], [1.477, 9.581, 5.642], [10.419, 4.379, 11.437], [8.508, 0.245, 10.308], [8.317, 5.271, 1.663], [3.728, 8.517, 10.618], [4.125, 4.966, 6.926], [9.77, 9.056, 10.402], [7.774, 10.944, 6.622], [8.357, 3.916, 9.667], [9.229, 8.83, 7.908], [1.333, 5.588, 1.628], [2.405, 1.286, 9.761], [1.402, 7.235, 11.418], [6.568, 9.734, 8.618], [3.874, 8.833, 4.907], [10.726, 11.238, 0.646], [4.148, 8.847, 8.088], [1.249, 1.432, 1.039], [1.248, 6.173, 4.565], [1.321, 3.661, 11.069], [1.523, 0.842, 5.058], [5.915, 0.741, 11.094], [3.87, 5.273, 0.194]], "Ta": [[4.928, 3.18, 7.037], [2.084, 5.365, 11.248], [0.911, 4.365, 3.353], [10.217, 10.886, 10.401], [4.178, 4.145, 3.754], [1.071, 6.744, 8.162], [5.977, 11.227, 7.439], [7.202, 5.364, 9.006], [1.145, 11.102, 1.498], [9.081, 6.792, 2.399], [1.016, 0.55, 8.73], [9.435, 7.439, 9.35], [2.785, 5.807, 5.902], [7.591, 0.976, 0.324], [3.117, 9.522, 6.657]]}}, "run_times": ["melt and quench on the learned potential PET-MAD-S 1.6 (with VASP's single points, to correct its pressure), 3 runs (98 atoms): 3,563 to 9,633 s each on 4 vCPUs (AMD EPYC, Intel Xeon).", "r²SCAN+rVV10 relaxation in VASP, 6 runs (98 atoms): 433 to 1,408 s each on 16 vCPUs (AMD EPYC, Intel Xeon).", "r²SCAN response to a field in VASP, 4 runs (98 atoms): 1,511 to 3,569 s each on 16 vCPUs (AMD EPYC, Intel Xeon).", "r²SCAN response to a field in VASP (again, by damped steps, as the Born charges had missed their sum rule), 2 runs (98 atoms): 2,412 to 7,017 s each on 16 vCPUs (AMD EPYC, Intel Xeon).", "r²SCAN+rVV10 force constants in VASP, 4 runs (98 atoms): 522 to 762 s each on 16 vCPUs (AMD EPYC, Intel Xeon).", "r²SCAN+rVV10 elastic constants in VASP, 6 runs (98 atoms): 899 to 1,463 s each on 16 vCPUs (AMD EPYC, Intel Xeon).", "HSE06 levels in VASP, 4 runs (98 atoms): 209 to 342 s each on 16 vCPUs (AMD EPYC, Intel Xeon).", "r²SCAN optical spectrum in VASP, 4 runs (98 atoms): 626 to 1,231 s each on 16 vCPUs (AMD EPYC, Intel Xeon).", "melt and quench on the learned potential PET-MAD-S 1.6, 3 runs (98 atoms): 7,573 to 10,199 s each on 4 vCPUs (AMD EPYC)."]}